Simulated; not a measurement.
{"property": "migration barrier of a dopant or an impurity", "host": "W", "host_structure": "bcc", "guest": "Ti", "defect": "Ti on a site of W, paired with a vacancy of W", "definition": "The highest point of the lowest path that was found on which the guest can travel without end in at least one direction, counted from the defect's lowest form (a form is a relaxed local minimum). As for diffusion in equilibrium, the path needn't pass through that form, though a guest that starts there has to get out of it first. Only paths on which the vacancy stays within 4.5 Å of the guest's site count, so the path has any way that the vacancy needs round the guest as well as their exchange. It leaves out the energy to form the vacancy.", "method": "Plane-wave PAW DFT in our DFT code, on the host's r²SCAN lattice, with the supercell fixed and all atoms free. Forms were relaxed from many starts and joined by climbing-image elastic bands, in r²SCAN at 420 eV, in 128 sites with 2×2×2 k-points. In all it took 11 relaxations and 11 bands in r²SCAN. r²SCAN's barrier is from single points on the deciding structures, at 520 eV with 4×4×4 k-points. It has no spin polarisation. There is no zero-point, thermal, spin–orbit or added dispersion term.", "known_errors": "r²SCAN missed 10 measured activation energies of solutes in Cu and Al by 0.23 eV on average (at worst 0.56 too low). No other host was checked. The search can miss a lower form or path. A second one, with other random starts and twice the effort, moved 3 of 97 barriers by over 0.1 eV. VASP, on the same structures, came within 0.02 eV of 18 r²SCAN barriers of closed-shell defects in hosts with a gap, on average, and 0.11 at worst.", "migration_barrier_eV": {"r2SCAN": 1.93}, "r2SCAN_barrier_is_for_travel": "in all three dimensions", "highest_hop_in_which_the_guest_moves": {"top_over_the_lowest_form_eV": {"r2SCAN": 1.31}, "top_over_its_own_lower_end_in_r2SCAN_as_relaxed_eV": 1.11}, "diffusion_by_thermal_vacancies": {"about": "The activation energy is the formation energy, less the binding (positive if they attract), plus the migration barrier, all in r²SCAN.", "r2SCAN_vacancy_formation_eV": 3.67, "r2SCAN_binding_of_the_lowest_pair_eV": -0.04, "r2SCAN_activation_energy_eV": 5.64}, "directions": {"about": "These are r²SCAN's as relaxed, and those by extent count from form A. Directions and planes are in the conventional cell, and stand for their equivalents, which together may span more dimensions than one path does. All but the lowest had a lighter search, and so are upper bounds.", "r2SCAN_barriers_by_extent_of_travel_eV": {"in all three dimensions": 1.69}}, "path": {"about": "Structures and energies here are r²SCAN's as relaxed, before the final single points, and energies count from form A. A letter stands for all of a form's copies by symmetry, and a hop may be taken either way. Up to five of the lowest forms are listed, with those on the path. Other atoms than those named may lie well off their sites.", "forms": {"A": {"r2SCAN_energy_eV": 0.0, "is": "Ti on a site of W, with a site of W empty 4.5 Å from its own. Nearest to the guest are 8 W at 2.75 to 2.76 Å and 6 W at 3.15 to 3.17 Å."}, "B": {"r2SCAN_energy_eV": 0.07, "is": "Ti on a site of W, with a site of W empty 2.7 Å from its own. Nearest to the guest are 7 W at 2.73 to 2.86 Å and 6 W at 3.09 to 3.22 Å."}, "C": {"r2SCAN_energy_eV": 0.32, "is": "Ti on a site of W, with a site of W empty 3.2 Å from its own. Nearest to the guest are 8 W at 2.75 to 2.76 Å and 5 W at 3.15 to 3.17 Å."}}, "hops": [{"hop": 1, "between": ["B", "A"], "largest_moves": "W by 2.7 Å", "r2SCAN_energies_along_it_eV": [0.07, 0.5, 1.42, 1.65, 1.69, 1.46, 0.53, 0.0], "is_the_highest": true}, {"hop": 2, "between": ["B", "B"], "largest_moves": "Ti by 2.5 Å", "r2SCAN_energies_along_it_eV": [0.07, 0.45, 1.08, 1.18, 1.07, 0.48, 0.07]}], "a_sequence_of_hops_that_repeats": [1, 2, 1], "at_the_highest_saddle": "Nearest to the guest are 7 W at 2.71 to 2.81 Å and at least 5 W at 3.12 to 3.20 Å."}, "r2SCAN_as_relaxed_by_sites_in_the_supercell_eV": {"128": 1.69}, "structures": {"about": "The cells are the host's r²SCAN ones. The atoms are those within 4.5 Å of the guest, in Å from it, as r²SCAN relaxed them. The saddle needn't lie beside the lowest form.", "space_group": "Im-3m (229)", "conventional_cell_ang": [[3.169, 0.0, 0.0], [0.0, 3.169, 0.0], [0.0, 0.0, 3.169]], "supercell_ang": [[0.0, 12.676, 0.0], [12.676, 0.0, 0.0], [0.0, 0.0, -12.676]], "lowest_form": ["Ti 0.00 0.00 0.00", "W 1.60 1.60 -1.57", "W 1.60 1.60 1.57", "W -1.60 1.58 1.59", "W -1.60 1.58 -1.59", "W 1.58 -1.60 1.59", "W 1.58 -1.60 -1.59", "W -1.60 -1.60 1.59", "W -1.60 -1.60 -1.59", "W 0.00 0.00 -3.15", "W 0.00 0.00 3.15", "W 0.02 3.15 0.00", "W 3.15 0.02 0.00", "W -3.17 -0.01 0.00", "W -0.01 -3.17 0.00", "W 0.00 3.16 -3.16", "W 3.16 0.00 -3.16", "W 0.00 3.16 3.16", "W 3.16 0.00 3.16", "W -3.18 3.16 0.00", "W 3.16 -3.18 0.00", "W -3.18 -0.01 -3.17", "W -3.18 -0.01 3.17", "W -0.01 -3.18 -3.17", "W -0.01 -3.18 3.17", "W -3.18 -3.18 0.00"], "highest_saddle": ["Ti 0.00 0.00 0.00", "W -1.63 1.54 -1.54", "W 1.57 -1.62 -1.56", "W 1.57 1.56 1.62", "W -1.61 -1.64 -1.54", "W -1.61 1.54 1.64", "W 1.56 -1.62 1.62", "W -1.61 -1.63 1.63", "W 3.12 -0.02 0.02", "W -0.05 -0.10 -3.15", "W -0.05 3.15 0.10", "W -3.18 -0.05 0.05", "W -0.02 -3.20 0.04", "W -0.02 -0.04 3.20", "W 0.90 2.21 -2.21", "W 3.13 -0.01 -3.12", "W 3.13 3.12 0.01", "W -3.19 -0.05 -3.13", "W -3.19 3.13 0.05", "W 3.15 -3.21 0.04", "W 3.15 -0.04 3.21"]}, "warnings_in_any_run_including_those_set_aside": {"cutoff_below_recommended": "The cutoff of 420 eV is below the recommended 500 eV."}, "run_times": ["a stretch of the search, which is many r²SCAN relaxations and elastic bands, in our DFT code, 2 runs (127 atoms): 2,271 to 6,634 s each on 32 vCPUs (AMD EPYC).", "r²SCAN single point, at the higher cutoff and on the finer mesh, in our DFT code, 4 runs (127 atoms): 317 to 419 s each on 16 vCPUs (AMD EPYC).", "r²SCAN single point, at the higher cutoff and on the finer mesh, in our DFT code, 4 runs (127 atoms): 533 to 651 s each on 32 vCPUs (AMD EPYC).", "r²SCAN relaxation and single point of a cell without the pair, in our DFT code, 3 runs (127 to 128 atoms): 449 to 569 s each on 16 vCPUs (AMD EPYC).", "r²SCAN relaxation and single point of a cell without the pair, in our DFT code, 3 runs (127 to 128 atoms): 595 to 635 s each on 32 vCPUs (AMD EPYC)."]}